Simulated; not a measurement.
{"formula": "IrAgBi6", "space_group": "C2/m", "property": "plasma frequency and Fermi velocity", "method": {"name": "r²SCAN+rVV10", "program": "The DFT code and BoltzTraP2 26.3.1", "known_error": "In our tests on 28 metals, its plasma frequencies missed the measured ones by 13% in the median and were mostly too high, most of all in the magnets Fe and FeSn, at 1.7 and 2.6 times the measured."}, "notes": ["BoltzTraP2 interpolated the bands from 968 irreducible k-points. The sums over the Fermi surface are at 300 K, without spin–orbit coupling. The plasma frequency is Drude's, unscreened. All electrons are taken to have one mean free path λ, which isn't calculated. Correlations that make electrons heavier are left out."], "structure": {"cell": {"a": 13.911, "b": 9.791, "c": 9.912, "beta": 134.11}, "sites": [["Ir", "4e", 0.25, 0.25, 0], ["Ag", "4f", 0.25, 0.25, 0.5], ["Bi", "4i", 0.1397, 0, 0.2988], ["Bi", "4i", 0.1748, 0, 0.0234], ["Bi", "8j", 0.0075, 0.3426, 0.8495], ["Bi", "8j", 0.1549, 0.1593, 0.665]], "relaxed_in": "r²SCAN+rVV10", "starting_structure": "a calculated one from the Alexandria database"}, "values": {"plasma_frequency_eV": 2.81, "rms_fermi_velocity_1e5_m_per_s": 4.62, "resistivity_times_mean_free_path_1e-16_ohm_m2": 31.7, "lowest_plasma_frequency_eV": 2.53, "highest_plasma_frequency_eV": 3.0, "resistivity_times_mean_free_path_along_best_axis_1e-16_ohm_m2": 28.9, "resistivity_times_mean_free_path_along_worst_axis_1e-16_ohm_m2": 36.0}, "ground_state": {"method": "r²SCAN+rVV10", "program": "dft", "energy_above_hull_meV_per_atom": 112, "magnetic_order": "none"}, "notes_on_the_results": {"notes": ["The plasma frequency is 3.00 eV along b, 2.86 at 2° from c and 2.53 at 2° from the normal to the bc plane, with a root mean square of 2.81. On their own k-mesh, these sums have 0.43 states per eV and atom at the Fermi level.", "The resistivity times λ is 28.9 × 10⁻¹⁶ Ω m² along b, 30.9 at 8° from c and 36.0 at 8° from the normal to the bc plane, with a harmonic mean of 31.7."]}, "run_times": {"this_property": ["r²SCAN+rVV10 single point with band energies, 7 runs (16 atoms, 105 k-points): from 28 s (bands at 55 k-points) to 2.5 min (bands at 320 k-points) on 16 vCPUs (Intel Xeon), summing to 12 min.", "BoltzTraP2, band interpolation and Boltzmann transport, 4 runs (16 atoms, 6 bands): from 3 s (143 irreducible k-points) to 8 s (968 irreducible k-points) on 4 vCPUs (Intel Xeon), summing to 19 s.", "Together these used 3.2 vCPU-hours."]}}